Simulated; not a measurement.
{"formula": "Mg5ZnN4", "space_group": "Pmmn", "property": "phonon spectrum", "method": {"name": "harmonic phonons by finite displacements in r²SCAN", "program": "The DFT code for the forces and phonopy 4.13 for the interpolation, with our own scripts for the force constants and sums", "known_error": "In our tests of r²SCAN on insulators without moments, the highest optical frequency at Γ, without any longitudinal shift, was typically 1.3% from the measured one (91 crystals) and the entropy at 298 K 1.2% (62), with nine in ten within about 6 and 4%, but one soft polar mode was 30% too low."}, "notes": ["The force constants are from frozen waves at 8 distinct wavevectors, on a superlattice that is at least 10 Å across.", "The LO–TO splitting is from Born charges and ε∞ found by perturbation theory with r²SCAN.", "The optical frequencies at Γ are without the shift of the longitudinal modes.", "The sums over the modes are given whether or not the crystal survives to each temperature, and leave out anharmonicity and thermal expansion.", "An instability between the calculated wavevectors could be missed, as could a weak one to a uniform strain.", "The Debye temperature is that of a Debye spectrum with the same mean frequency, and can lie far from the usual one, which rests on the sound waves.", "The dispersion's lines are in the reciprocal axes of the conventional cell, and run from Γ up to the wave that doubles the primitive cell. A point with * is interpolated, which is least sure for the lowest branches, and can make a real mode imaginary. At ζ = 0 the longitudinal modes have their shift for that direction.", "Wavevectors q are in the reciprocal axes of the conventional cell.", "The remaining notes are on the crystal's structure and ground state.", "The gap in r²SCAN is typically 20 to 30% too narrow, by our tests."], "structure": {"origin_choice": 2, "cell": {"a": 6.704, "b": 7.053, "c": 5.134}, "sites": [["Mg", "2a", 0.25, 0.25, 0.2218], ["Mg", "8g", 0.0025, 0.0497, 0.7488], ["Zn", "2b", 0.25, 0.75, 0.7751], ["N", "4e", 0.25, 0.0013, 0.0022], ["N", "4f", 0.0007, 0.25, 0.4514]], "relaxed_in": "r²SCAN", "starting_structure": "a calculated one from the Alexandria database"}, "values": {"has_imaginary_modes": false, "highest_frequency_cm-1": 686, "optical_frequencies_at_gamma_cm-1": [127, 127, 136, 151, 158, 161, 172, 175, 176, 190, 199, 214, 222, 230, 243, 243, 254, 285, 286, 289, 298, 324, 338, 350, 356, 356, 370, 377, 405, 414, 415, 419, 427, 440, 442, 449, 473, 480, 484, 486, 495, 498, 508, 519, 528, 531, 533, 554, 563, 564, 566, 569, 570, 581, 596, 600, 625], "highest_longitudinal_frequency_at_gamma_cm-1": 686, "frequencies_at_zone_boundary_cm-1": {"q = (0, 1/2, 0)": [80, 80, 103, 103, 135, 135, 154, 154, 163, 163, 192, 192, 192, 192, 230, 230, 236, 236, 243, 243, 277, 277, 286, 286, 327, 327, 350, 350, 388, 388, 398, 398, 428, 428, 435, 435, 455, 455, 468, 468, 478, 478, 494, 494, 496, 496, 522, 522, 538, 538, 568, 568, 570, 570, 586, 586, 594, 594, 630, 630], "q = (1/2, 0, 0)": [85, 85, 103, 103, 135, 135, 153, 153, 162, 162, 167, 167, 217, 217, 235, 235, 241, 241, 263, 263, 271, 271, 283, 283, 316, 316, 353, 353, 368, 368, 397, 397, 409, 409, 429, 429, 443, 443, 464, 464, 481, 481, 502, 502, 505, 505, 532, 532, 543, 543, 547, 547, 568, 568, 579, 579, 608, 608, 651, 651], "q = (0, 1/2, 1/2)": [90, 90, 116, 116, 137, 137, 172, 172, 195, 195, 206, 206, 207, 207, 253, 253, 276, 276, 277, 277, 294, 294, 305, 305, 327, 327, 332, 332, 359, 359, 373, 373, 391, 391, 411, 411, 458, 458, 464, 464, 468, 468, 478, 478, 482, 482, 516, 516, 528, 528, 551, 551, 577, 577, 581, 581, 591, 591, 653, 653], "q = (0, 0, 1/2)": [92, 96, 113, 122, 126, 134, 143, 170, 174, 191, 200, 208, 211, 221, 235, 252, 252, 258, 266, 280, 283, 300, 303, 304, 306, 317, 331, 353, 366, 371, 372, 386, 386, 425, 427, 430, 435, 442, 446, 454, 471, 480, 483, 484, 488, 496, 503, 512, 528, 537, 548, 548, 556, 566, 567, 572, 590, 593, 664, 674], "q = (1/2, 0, 1/2)": [101, 101, 114, 114, 138, 138, 172, 172, 200, 200, 209, 209, 232, 232, 262, 262, 271, 271, 281, 281, 281, 281, 304, 304, 313, 313, 328, 328, 343, 343, 368, 368, 379, 379, 432, 432, 437, 437, 465, 465, 474, 474, 498, 498, 504, 504, 518, 518, 533, 533, 538, 538, 552, 552, 581, 581, 628, 628, 637, 637], "q = (1/2, 1/2, 0)": [116, 116, 118, 118, 143, 143, 145, 145, 163, 163, 182, 182, 221, 221, 231, 231, 236, 236, 256, 256, 270, 270, 300, 300, 309, 309, 346, 346, 356, 356, 429, 429, 432, 432, 432, 432, 449, 449, 458, 458, 482, 482, 488, 488, 514, 514, 526, 526, 539, 539, 553, 553, 556, 556, 586, 586, 616, 616, 645, 645], "q = (1/2, 1/2, 1/2)": [120, 120, 133, 133, 156, 156, 173, 173, 197, 197, 218, 218, 224, 224, 231, 231, 262, 262, 276, 276, 279, 279, 317, 317, 323, 323, 333, 333, 348, 348, 375, 375, 386, 386, 434, 434, 454, 454, 462, 462, 464, 464, 488, 488, 505, 505, 511, 511, 521, 521, 540, 540, 570, 570, 599, 599, 620, 620, 629, 629]}, "dispersion_cm-1": {"(ζ, 0, 0)": {"ζ = 0": [0, 0, 0, 127, 127, 136, 151, 158, 161, 172, 175, 176, 190, 199, 215, 222, 230, 243, 243, 254, 285, 286, 289, 299, 324, 338, 350, 356, 356, 370, 377, 405, 414, 415, 419, 427, 440, 449, 454, 473, 480, 486, 495, 498, 508, 509, 528, 531, 533, 554, 561, 563, 564, 566, 570, 581, 596, 600, 625, 665], "ζ = 1/4*": [40, 54, 101, 122, 125, 129, 145, 158, 161, 162, 169, 193, 202, 204, 206, 231, 236, 248, 253, 259, 279, 280, 281, 306, 313, 332, 345, 355, 356, 376, 385, 398, 411, 419, 425, 425, 442, 451, 458, 463, 484, 488, 498, 499, 502, 507, 524, 534, 537, 551, 555, 557, 566, 567, 572, 582, 591, 621, 627, 662], "ζ = 1/2": [85, 85, 103, 103, 135, 135, 153, 153, 162, 162, 167, 167, 217, 217, 235, 235, 241, 241, 263, 263, 271, 271, 283, 283, 316, 316, 353, 353, 368, 368, 397, 397, 409, 409, 429, 429, 443, 443, 464, 464, 481, 481, 502, 502, 505, 505, 532, 532, 543, 543, 547, 547, 568, 568, 579, 579, 608, 608, 651, 651]}, "(0, ζ, 0)": {"ζ = 0": [0, 0, 0, 127, 136, 151, 158, 161, 172, 174, 175, 176, 194, 199, 214, 222, 230, 243, 243, 254, 285, 286, 289, 298, 324, 338, 350, 356, 356, 370, 382, 405, 414, 415, 427, 440, 442, 449, 464, 473, 484, 486, 495, 498, 508, 519, 528, 531, 533, 542, 563, 564, 566, 569, 570, 581, 596, 600, 625, 631], "ζ = 1/4*": [38, 57, 93, 123, 126, 142, 149, 158, 165, 167, 178, 192, 193, 208, 209, 221, 231, 243, 246, 247, 281, 282, 303, 304, 313, 332, 348, 353, 355, 372, 409, 415, 419, 420, 426, 432, 445, 456, 459, 474, 481, 488, 489, 495, 505, 509, 523, 525, 538, 540, 566, 567, 568, 570, 574, 585, 593, 600, 627, 632], "ζ = 1/2": [80, 80, 103, 103, 135, 135, 154, 154, 163, 163, 192, 192, 192, 192, 230, 230, 236, 236, 243, 243, 277, 277, 286, 286, 327, 327, 350, 350, 388, 388, 398, 398, 428, 428, 435, 435, 455, 455, 468, 468, 478, 478, 494, 494, 496, 496, 522, 522, 538, 538, 568, 568, 570, 570, 586, 586, 594, 594, 630, 630]}, "(0, 0, ζ)": {"ζ = 0": [0, 0, 0, 127, 127, 136, 151, 158, 161, 172, 175, 176, 190, 199, 214, 222, 230, 243, 243, 254, 286, 289, 289, 298, 324, 346, 350, 356, 357, 370, 377, 405, 414, 415, 419, 427, 440, 442, 449, 473, 480, 484, 486, 495, 508, 515, 519, 528, 531, 554, 563, 564, 566, 569, 570, 581, 596, 596, 625, 686], "ζ = 1/4*": [64, 69, 116, 125, 125, 151, 153, 161, 163, 182, 186, 202, 204, 204, 224, 225, 228, 242, 247, 261, 266, 288, 299, 306, 308, 337, 351, 358, 369, 389, 390, 391, 398, 412, 424, 428, 433, 441, 453, 456, 472, 479, 483, 486, 492, 512, 520, 524, 526, 536, 558, 560, 562, 570, 570, 573, 593, 594, 644, 683], "ζ = 1/2": [92, 96, 113, 122, 126, 134, 143, 170, 174, 191, 200, 208, 211, 221, 235, 252, 252, 258, 266, 280, 283, 300, 303, 304, 306, 317, 331, 353, 366, 371, 372, 386, 386, 425, 427, 430, 435, 442, 446, 454, 471, 480, 483, 484, 488, 496, 503, 512, 528, 537, 548, 548, 556, 566, 567, 572, 590, 593, 664, 674]}}, "density_of_states": {"bin_width_cm-1": 40, "percent_of_modes": [0, 1, 5, 7, 7, 8, 9, 6, 6, 6, 7, 9, 10, 8, 8, 3, 2, 0]}, "mean_frequency_cm-1": 368, "mean_frequency_by_element_cm-1": {"Mg": 324, "Zn": 177, "N": 472}, "debye_temperature_of_the_mean_frequency_K": 707, "widest_gap_cm-1": 0, "zero_point_energy_meV_per_atom": 68.5, "vibrational_free_energy_meV_per_atom": {"50 K": 68, "100 K": 68, "200 K": 61, "298 K": 47, "600 K": -32, "1000 K": -191}, "vibrational_entropy_J_per_K_mol_atoms": {"50 K": 0.6, "100 K": 3.1, "200 K": 10.2, "298 K": 16.9, "600 K": 31.9, "1000 K": 44.1}, "isochoric_heat_capacity_J_per_K_mol_atoms": {"50 K": 1.7, "100 K": 6.3, "200 K": 14.5, "298 K": 18.9, "600 K": 23.1, "1000 K": 24.3}, "isochoric_specific_heat_at_298_K_J_per_g_K": 0.779, "mean_on_site_force_constant_N_per_m": {"Mg": 175, "Zn": 151, "N": 197}, "rms_displacement_along_one_axis_at_298_K_Å": {"Mg": 0.078, "Zn": 0.078, "N": 0.073}, "rms_displacement_along_one_axis_at_0_K_Å": {"Mg": 0.051, "Zn": 0.042, "N": 0.055}, "rms_displacement_by_axis_at_298_K_Å": {"Mg": {"a": 0.081, "b": 0.082, "c": 0.071}, "Zn": {"a": 0.073, "b": 0.073, "c": 0.087}, "N": {"a": 0.072, "b": 0.079, "c": 0.068}}}, "ground_state": {"method": "r²SCAN", "program": "dft", "energy_above_hull_meV_per_atom": 98, "magnetic_order": "none"}, "notes_on_the_results": {"notes": ["The zone's boundary is listed only where a wave doubles the cell. The softest mode there has 47% of its kinetic energy on Mg, 34% on Zn and 19% on N, and moves the atoms mostly along a. Zn moves furthest.", "The spectrum has no gap wider than 6 cm⁻¹."]}, "run_times": {"this_property": ["r²SCAN single point (20 atoms, 128 k-points): 22 s on 4 vCPUs (AMD EPYC).", "r²SCAN single point, 79 runs: from 13 s (20 atoms, 128 k-points) to 66 s (40 atoms, 64 k-points) on 16 vCPUs (AMD EPYC), summing to 42 min.", "r²SCAN DFPT permittivity and Born charges with their ground state (20 atoms, 72 k-points, 288-point k-mesh for the density and further k-points of its own for the field's response): 87 s on 16 vCPUs (AMD EPYC).", "phonopy, phonon spectrum and thermal properties from given force constants (20 atoms): 4 s on 4 vCPUs (AMD EPYC).", "phonopy, phonon density of states from given force constants (20 atoms): 2 s on 4 vCPUs (AMD EPYC).", "phonopy, phonon dispersion from given force constants (20 atoms): 2 s on 4 vCPUs (AMD EPYC).", "Together these used 12 vCPU-hours."]}}